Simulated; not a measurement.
{"formula": "C7H6CuIN4", "space_group": "C2", "property": "Seebeck coefficient against doping and temperature", "of": {"carriers": "electrons"}, "method": {"name": "Boltzmann equation at a constant relaxation time, on HSE06's bands with spin–orbit coupling, as our own script fitted them to its levels and r²SCAN's", "program": "The DFT code and BoltzTraP2 26.3.1", "known_error": "In our only tests with gaps over 1 eV in r²SCAN, on three oxides and TiCoSb, whose gaps reach 2.2 eV, it fell short of all 14 measured coefficients, typically by a third. Our checks add no k-points between the lines that a note describes, so a value can occasionally be off by several times what they show, above all where many bands cross near an edge, as in a supercell."}, "notes": ["Each mass is that of one parabolic band with as many electrons and the same conductivity or Seebeck coefficient.", "While one sign of carrier conducts, the coefficient depends on how the relaxation time changes with energy, and not on its length. The second set of values has scattering in proportion to the density of states, which in doped crystals missed measurements by more, nearly always falling short, and sometimes had the wrong sign.", "The highest power factor is sought among the dopings of 10¹⁷ to 10²¹ per cm³ that give the coefficient the carriers' own sign, and leave the Fermi level within 0.5 eV of the gap.", "Doping only moves the Fermi level in the static crystal's bands, which is crude at 10²¹ per cm³. Phonon drag and polarons are left out, and whether the crystal can be so doped or so heated isn't calculated.", "The remaining notes are on the crystal's structure and ground state.", "r²SCAN binds monovalent Cu in halides too weakly against divalent Cu and the metal, by 0.3 to 0.5 eV for each Cu atom in our tests against measurement. So it makes the real CuCl, CuBr and CuI unstable, and halides with less Cu too stable.", "r²SCAN+rVV10 puts Cu's and Ag's filled d levels too high, so such a compound's gap is typically 0.6 to 1.1 eV too narrow, and can close."], "caution": "Some of these results are doubtful; see the notes after them.", "structure": {"cell": {"a": 20.887, "b": 6.067, "c": 7.303, "beta": 102.88}, "sites": [["Cu", "2a", 0, 0.003, 0], ["Cu", "2b", 0, 0.0844, 0.5], ["C", "4c", 0.0914, 0.4257, 0.4123], ["C", "4c", 0.0981, 0.3479, 0.1276], ["C", "4c", 0.1641, 0.8518, 0.3756], ["C", "4c", 0.1664, 0.6623, 0.2712], ["C", "4c", 0.2105, 0.013, 0.3671], ["C", "4c", 0.2446, 0.4789, 0.7446], ["C", "4c", 0.2472, 0.2813, 0.8425], ["N", "4c", 0.0542, 0.253, 0.3587], ["N", "4c", 0.0581, 0.2051, 0.1765], ["N", "4c", 0.1203, 0.4902, 0.2714], ["N", "4c", 0.2092, 0.623, 0.1657], ["H", "4c", 0.0978, 0.5074, 0.5465], ["H", "4c", 0.1109, 0.3575, -0.007], ["H", "4c", 0.1268, 0.8747, 0.4561], ["H", "4c", 0.2107, 0.1649, 0.4454], ["H", "4c", 0.2086, 0.6034, 0.7584], ["H", "4c", 0.2133, 0.2481, 0.932], ["I", "4c", 0.0655, 0.8283, 0.7791]], "relaxed_in": "r²SCAN+rVV10", "starting_structure": "a measured one from the Crystallography Open Database"}, "values": {"net_doping_per_cm3": [1e+18, 1e+19, 1e+20, 1e+21], "seebeck_coefficient_microvolt_per_K": {"300 K": [-775, -577, -377, -168], "600 K": [-786, -587, -388, -181], "900 K": [-792, -593, -394, -188]}, "seebeck_coefficient_with_scattering_by_density_of_states_microvolt_per_K": {"300 K": [-792, -594, -394, -184], "600 K": [-808, -610, -411, -206], "900 K": [-820, -622, -423, -220]}, "seebeck_coefficient_by_axis_microvolt_per_K": {"best conducting": {"300 K": [-777, -579, -379, -169], "600 K": [-785, -586, -387, -180], "900 K": [-790, -592, -393, -186]}, "second": {"300 K": [-747, -548, -350, -154], "600 K": [-788, -589, -391, -189], "900 K": [-808, -610, -411, -210]}, "third": {"300 K": [null, null, null, null], "600 K": [null, null, null, null], "900 K": [null, null, null, null]}}, "conductivity_over_relaxation_time_1e18_per_ohm_m_s": {"300 K": [0.003, 0.03, 0.3, 3.0], "600 K": [0.0024, 0.024, 0.24, 2.2], "900 K": [0.0019, 0.019, 0.19, 1.7]}, "conductivity_over_relaxation_time_by_axis_1e18_per_ohm_m_s": {"best conducting": {"300 K": [0.0086, 0.086, 0.86, 8.7], "600 K": [0.0069, 0.069, 0.68, 6.4], "900 K": [0.0054, 0.054, 0.53, 4.9]}, "second": {"300 K": [0.00037, 0.0037, 0.037, 0.32], "600 K": [0.00027, 0.0027, 0.027, 0.25], "900 K": [0.00022, 0.0022, 0.022, 0.21]}, "third": {"300 K": [null, null, null, null], "600 K": [null, null, null, null], "900 K": [null, null, null, null]}}, "fermi_level_above_the_conduction_band_bottom_eV": {"300 K": [-0.19, -0.13, -0.07, 0.0], "600 K": [-0.4, -0.28, -0.16, -0.03], "900 K": [-0.63, -0.45, -0.27, -0.08]}, "conductivity_mass_in_electron_masses": {"300 K": [9.3, 9.3, 9.3, 9.3], "600 K": [12, 12, 12, 13], "900 K": [15, 15, 15, 16]}, "seebeck_mass_in_electron_masses": {"300 K": [8.9, 8.9, 8.7, 7.2], "600 K": [4.8, 4.8, 4.7, 4.1], "900 K": [3.4, 3.4, 3.3, 2.9]}, "highest_power_factor_over_relaxation_time_1e10_W_per_m_K2_s": {"300 K": 8.7, "600 K": 7.5, "900 K": 6.2}, "doping_at_that_power_factor_per_cm3": {"300 K": 8e+20, "600 K": 8e+20, "900 K": 9e+20}, "seebeck_coefficient_at_that_power_factor_microvolt_per_K": {"300 K": -194, "600 K": -199, "900 K": -203}, "gap_of_these_bands_eV": 2.79}, "ground_state": {"method": "r²SCAN+rVV10", "program": "dft", "energy_above_hull_meV_per_atom": 243, "magnetic_order": "none"}, "notes_on_the_results": {"notes": ["The electrons are so heavy that they may hop rather than move in bands, which the calculation assumes.", "The bands are r²SCAN's, corrected by a fit to HSE06's own levels at 34 k-points. Near the edges the fit misses a point that is left out of it by about 6 meV, on average.", "The bands have a gap of 2.79 eV, against a gap of 1.63 eV in r²SCAN with spin–orbit coupling.", "Within 0.3 eV of their bottom, the conduction bands have minima at the zone-boundary point k = (0.5, 0.5, −0.5) (one valley) and at the zone-boundary point k = (0.5, 0.5, −0.5) (one valley, 0.02 eV higher). Here k is in the reciprocal axes of the conventional cell. Valleys with a barrier of under 15 meV between them count as one. Where two bands cross, the interpolation can make the crossing look like a valley.", "The sums count the calculated bands' states within 1.2 eV of the band edges, with BoltzTraP2's limit on the Fermi function's argument (fd._FD_XMAX) set to 60. For the second set, our script finds the mean squared velocity at each energy in bins of 0.005 meV, on up to eight randomly shifted k-meshes.", "BoltzTraP2 interpolated the bands from 427 k-points that symmetry leaves distinct, and misses further points near the edges by about 2 meV. The crystal's lattice planes lie up to 10.2 Å apart, so each k-point near a band edge was put on a line of 16 across the zone, at right angles to those planes. As a check, the sums were repeated with lines of half as many, and with a Fourier series that is smoother from one line to the next, each time with other random shifts. That changes the given tables of Seebeck coefficients and conductivities by 2% or less, with a coefficient's size taken as at least 86 μV/K and at most 500. The values along an axis are null wherever it conducts under 2% as well as the best, since the fit's errors of a few meV can exceed the bands' own dispersion along it.", "The values without an axis are for grains of all orientations side by side. In so low a symmetry the axes are the conductivity's principal ones, which are found anew at each doping and temperature. It can conduct under 5% as well along the second and along the third as it does at best, so the coefficient there is of little use."]}, "run_times": {"this_property": ["r²SCAN single point (38 atoms, 24 k-points): 19 s on 4 vCPUs (AMD EPYC).", "r²SCAN single point (38 atoms, 100 k-points): 24 s on 16 vCPUs (AMD EPYC).", "r²SCAN single point with band energies, 2 runs (38 atoms, 24 k-points): 18 s (bands at 41 k-points) and 26 s (bands at 56 k-points) on 16 vCPUs (AMD EPYC).", "r²SCAN+SOC single point with band energies, 4 runs (38 atoms, 24 k-points): from 31 s (bands at 4 k-points) to 2.3 min (bands at 47 k-points) on 16 vCPUs (Intel Xeon), summing to 4.8 min.", "Gaussian-process model of a hybrid's correction to the bands, 3 runs: 1 to 2 s each on 4 vCPUs, summing to 5 s.", "HSE06+SOC single point with band energies, 3 runs (38 atoms, 9 k-points, light settings): from 2.6 min (bands at 9 k-points) to 3.7 min (bands at 12 k-points) on 32 vCPUs (Intel Xeon), summing to 9.4 min.", "r²SCAN+SOC single point with band energies, 5 runs (38 atoms, 24 k-points): from 1.7 min to 4.3 min (both of those: bands at 72 k-points) on 16 vCPUs (Intel Xeon), summing to 13 min.", "BoltzTraP2, band interpolation and Boltzmann transport, 3 runs (38 atoms, 24 bands): from 25 s (219 irreducible k-points) to 37 s (427 irreducible k-points) on 4 vCPUs (AMD EPYC), summing to 94 s.", "BoltzTraP2, band interpolation and search for valleys (38 atoms, 24 bands, 74 irreducible k-points): 4 s on 4 vCPUs (AMD EPYC).", "Together these used 10 vCPU-hours."]}}